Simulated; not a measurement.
{"formula": "Zr9Mo4O3", "space_group": "P6_3/mmc", "property": "shifts of the vibrations at Γ with pressure", "method": {"name": "harmonic modes at Γ, from force constants by perturbation theory in r²SCAN, in cells with 2% less and more volume, with the shape and atoms relaxed", "program": "The DFT code, with our own scripts for the modes and their slopes", "known_error": "In our only test on a metal, Sb, the slope was nearly twice the measured one, while in 14 insulators without moments, half of 62 measured slopes, all under 10 cm⁻¹ per GPa, were met within 0.4."}, "notes": ["A Grüneisen parameter is −d ln ν/d ln V, and a slope is that times the frequency over the bulk modulus, both at zero pressure and 0 K.", "In our tests, two codes' Grüneisen parameters differed by up to 0.15 for lines above 170 cm⁻¹, and mostly by up to 0.4 for those from 90 to 150, and none under 90 was compared. For a line near 90 cm⁻¹ that pressure softens fast, they were −5.9 and −4.4.", "In our tests on 20 non-magnetic metals in r²SCAN, 1.5 times the k-points along each axis changed the highest line's Grüneisen parameter by 3% or less in 18, and by 10 and 14% in the other two.", "The k-points can move a metal's low modes far: in our tests a denser mesh raised one by half in one metal, and made a large imaginary one real in another."], "caution": "Some of these results are doubtful; see the notes after them.", "values": {"highest_mode_slope_cm-1_per_GPa": 4.7, "highest_mode_gruneisen_parameter": 1.64, "least_gruneisen_parameter_of_modes_from_50_cm-1": 0.6, "modes": [{"frequency_cm-1": 95, "symmetry": "E2u", "allowed_in": "neither Raman nor infrared", "gruneisen_parameter": 0.7, "slope_cm-1_per_GPa": 0.4, "kinetic_energy_and_motion": "Zr 86%"}, {"frequency_cm-1": 109, "symmetry": "E1g", "allowed_in": "Raman", "gruneisen_parameter": 0.6, "slope_cm-1_per_GPa": 0.4, "kinetic_energy_and_motion": "Zr 83%, Mo 17%"}, {"frequency_cm-1": 109, "symmetry": "E1u", "allowed_in": "infrared", "gruneisen_parameter": 1.1, "slope_cm-1_per_GPa": 0.7, "kinetic_energy_and_motion": "Zr 71%, Mo 27%"}, {"frequency_cm-1": 116, "symmetry": "E2u", "allowed_in": "neither Raman nor infrared", "gruneisen_parameter": 0.9, "slope_cm-1_per_GPa": 0.7, "kinetic_energy_and_motion": "Zr 94%"}, {"frequency_cm-1": 120, "symmetry": "E2g", "allowed_in": "Raman", "gruneisen_parameter": 1.2, "slope_cm-1_per_GPa": 0.9, "kinetic_energy_and_motion": "Zr 72%, Mo 28%"}, {"frequency_cm-1": 123, "symmetry": "A2u", "allowed_in": "infrared", "gruneisen_parameter": 1.3, "slope_cm-1_per_GPa": 1.0, "kinetic_energy_and_motion": "Mo 71%, Zr 29%"}, {"frequency_cm-1": 125, "symmetry": "B1u", "allowed_in": "neither Raman nor infrared", "gruneisen_parameter": 0.9, "slope_cm-1_per_GPa": 0.7, "kinetic_energy_and_motion": "Zr 93%"}, {"frequency_cm-1": 126, "symmetry": "E2g", "allowed_in": "Raman", "gruneisen_parameter": 1.2, "slope_cm-1_per_GPa": 1.0, "kinetic_energy_and_motion": "Zr 91%"}, {"frequency_cm-1": 135, "symmetry": "E2g", "allowed_in": "Raman", "gruneisen_parameter": 1.4, "slope_cm-1_per_GPa": 1.1, "kinetic_energy_and_motion": "Mo 53%, Zr 47%"}, {"frequency_cm-1": 138, "symmetry": "B2u", "allowed_in": "neither Raman nor infrared", "gruneisen_parameter": 2.3, "slope_cm-1_per_GPa": 1.9, "kinetic_energy_and_motion": "Zr 98%"}, {"frequency_cm-1": 143, "symmetry": "A2g", "allowed_in": "neither Raman nor infrared", "gruneisen_parameter": 2.5, "slope_cm-1_per_GPa": 2.2, "kinetic_energy_and_motion": "Zr 96%"}, {"frequency_cm-1": 149, "symmetry": "E2g", "allowed_in": "Raman", "gruneisen_parameter": 1.3, "slope_cm-1_per_GPa": 1.2, "kinetic_energy_and_motion": "Zr 76%, Mo 24%"}, {"frequency_cm-1": 149, "symmetry": "B1g", "allowed_in": "neither Raman nor infrared", "gruneisen_parameter": 1.7, "slope_cm-1_per_GPa": 1.5, "kinetic_energy_and_motion": "Zr 78%, Mo 22%"}, {"frequency_cm-1": 149, "symmetry": "E1g", "allowed_in": "Raman", "gruneisen_parameter": 1.6, "slope_cm-1_per_GPa": 1.4, "kinetic_energy_and_motion": "Zr 95%"}, {"frequency_cm-1": 153, "symmetry": "A2g", "allowed_in": "neither Raman nor infrared", "gruneisen_parameter": 0.9, "slope_cm-1_per_GPa": 0.8, "kinetic_energy_and_motion": "Zr 59%, Mo 41%"}, {"frequency_cm-1": 153, "symmetry": "E2u", "allowed_in": "neither Raman nor infrared", "gruneisen_parameter": 0.7, "slope_cm-1_per_GPa": 0.7, "kinetic_energy_and_motion": "Mo 90%"}, {"frequency_cm-1": 157, "symmetry": "E1u", "allowed_in": "infrared", "gruneisen_parameter": 1.6, "slope_cm-1_per_GPa": 1.5, "kinetic_energy_and_motion": "Mo 56%, Zr 43%"}, {"frequency_cm-1": 159, "symmetry": "A1g", "allowed_in": "Raman", "gruneisen_parameter": 1.5, "slope_cm-1_per_GPa": 1.4, "kinetic_energy_and_motion": "Zr 99%"}, {"frequency_cm-1": 160, "symmetry": "B1g", "allowed_in": "neither Raman nor infrared", "gruneisen_parameter": 1.0, "slope_cm-1_per_GPa": 1.0, "kinetic_energy_and_motion": "Zr 90%"}, {"frequency_cm-1": 161, "symmetry": "B2g", "allowed_in": "neither Raman nor infrared", "gruneisen_parameter": 2.5, "slope_cm-1_per_GPa": 2.5, "kinetic_energy_and_motion": "Zr 100%"}, {"frequency_cm-1": 165, "symmetry": "E1u", "allowed_in": "infrared", "gruneisen_parameter": 1.3, "slope_cm-1_per_GPa": 1.3, "kinetic_energy_and_motion": "Zr 50%, Mo 50%"}, {"frequency_cm-1": 169, "symmetry": "E1g", "allowed_in": "Raman", "gruneisen_parameter": 2.1, "slope_cm-1_per_GPa": 2.1, "kinetic_energy_and_motion": "Zr 73%, Mo 27%"}, {"frequency_cm-1": 170, "symmetry": "A2u", "allowed_in": "infrared", "gruneisen_parameter": 1.61, "slope_cm-1_per_GPa": 1.7, "kinetic_energy_and_motion": "Zr 95%"}, {"frequency_cm-1": 172, "symmetry": "B1u", "allowed_in": "neither Raman nor infrared", "gruneisen_parameter": 1.19, "slope_cm-1_per_GPa": 1.2, "kinetic_energy_and_motion": "Mo 93%"}, {"frequency_cm-1": 174, "symmetry": "E1u", "allowed_in": "infrared", "gruneisen_parameter": 1.43, "slope_cm-1_per_GPa": 1.5, "kinetic_energy_and_motion": "Zr 71%, Mo 29%"}, {"frequency_cm-1": 176, "symmetry": "B2u", "allowed_in": "neither Raman nor infrared", "gruneisen_parameter": 1.48, "slope_cm-1_per_GPa": 1.6, "kinetic_energy_and_motion": "Mo 78%, Zr 22%"}, {"frequency_cm-1": 177, "symmetry": "E1g", "allowed_in": "Raman", "gruneisen_parameter": 1.76, "slope_cm-1_per_GPa": 1.9, "kinetic_energy_and_motion": "Zr 50%, Mo 50%"}, {"frequency_cm-1": 183, "symmetry": "A2g", "allowed_in": "neither Raman nor infrared", "gruneisen_parameter": 1.68, "slope_cm-1_per_GPa": 1.9, "kinetic_energy_and_motion": "Mo 55%, Zr 45%"}, {"frequency_cm-1": 183, "symmetry": "A1g", "allowed_in": "Raman", "gruneisen_parameter": 1.93, "slope_cm-1_per_GPa": 2.2, "kinetic_energy_and_motion": "Zr 100%"}, {"frequency_cm-1": 186, "symmetry": "E2u", "allowed_in": "neither Raman nor infrared", "gruneisen_parameter": 1.17, "slope_cm-1_per_GPa": 1.3, "kinetic_energy_and_motion": "Zr 83%"}, {"frequency_cm-1": 186, "symmetry": "E1u", "allowed_in": "infrared", "gruneisen_parameter": 1.81, "slope_cm-1_per_GPa": 2.0, "kinetic_energy_and_motion": "Zr 78%, Mo 21%"}, {"frequency_cm-1": 186, "symmetry": "B2u", "allowed_in": "neither Raman nor infrared", "gruneisen_parameter": 1.89, "slope_cm-1_per_GPa": 2.1, "kinetic_energy_and_motion": "Zr 82%, Mo 18%"}, {"frequency_cm-1": 191, "symmetry": "B1g", "allowed_in": "neither Raman nor infrared", "gruneisen_parameter": 1.92, "slope_cm-1_per_GPa": 2.2, "kinetic_energy_and_motion": "Mo 60%, Zr 40%"}, {"frequency_cm-1": 191, "symmetry": "A1u", "allowed_in": "neither Raman nor infrared", "gruneisen_parameter": 1.12, "slope_cm-1_per_GPa": 1.3, "kinetic_energy_and_motion": "Zr 97%"}, {"frequency_cm-1": 197, "symmetry": "E2u", "allowed_in": "neither Raman nor infrared", "gruneisen_parameter": 1.08, "slope_cm-1_per_GPa": 1.3, "kinetic_energy_and_motion": "Zr 90%"}, {"frequency_cm-1": 199, "symmetry": "E2g", "allowed_in": "Raman", "gruneisen_parameter": 1.76, "slope_cm-1_per_GPa": 2.1, "kinetic_energy_and_motion": "Mo 56%, Zr 44%"}, {"frequency_cm-1": 201, "symmetry": "A2u", "allowed_in": "infrared", "gruneisen_parameter": 2.2, "slope_cm-1_per_GPa": 2.7, "kinetic_energy_and_motion": "Mo 94%"}, {"frequency_cm-1": 206, "symmetry": "E1u", "allowed_in": "infrared", "gruneisen_parameter": 1.38, "slope_cm-1_per_GPa": 1.7, "kinetic_energy_and_motion": "Zr 77%, Mo 22%"}, {"frequency_cm-1": 206, "symmetry": "B1u", "allowed_in": "neither Raman nor infrared", "gruneisen_parameter": 1.53, "slope_cm-1_per_GPa": 1.9, "kinetic_energy_and_motion": "Zr 98%"}, {"frequency_cm-1": 210, "symmetry": "B2u", "allowed_in": "neither Raman nor infrared", "gruneisen_parameter": 1.37, "slope_cm-1_per_GPa": 1.8, "kinetic_energy_and_motion": "Zr 96%"}, {"frequency_cm-1": 212, "symmetry": "E2g", "allowed_in": "Raman", "gruneisen_parameter": 1.89, "slope_cm-1_per_GPa": 2.4, "kinetic_energy_and_motion": "Zr 98%"}, {"frequency_cm-1": 217, "symmetry": "A2u", "allowed_in": "infrared", "gruneisen_parameter": 1.27, "slope_cm-1_per_GPa": 1.7, "kinetic_energy_and_motion": "Zr 95%"}, {"frequency_cm-1": 224, "symmetry": "A1g", "allowed_in": "Raman", "gruneisen_parameter": 1.54, "slope_cm-1_per_GPa": 2.1, "kinetic_energy_and_motion": "Zr 99%"}, {"frequency_cm-1": 225, "symmetry": "E2g", "allowed_in": "Raman", "gruneisen_parameter": 1.53, "slope_cm-1_per_GPa": 2.1, "kinetic_energy_and_motion": "Zr 73%, Mo 27%"}, {"frequency_cm-1": 227, "symmetry": "E1u", "allowed_in": "infrared", "gruneisen_parameter": 1.4, "slope_cm-1_per_GPa": 1.9, "kinetic_energy_and_motion": "Mo 62%, Zr 37%"}, {"frequency_cm-1": 230, "symmetry": "E2u", "allowed_in": "neither Raman nor infrared", "gruneisen_parameter": 1.43, "slope_cm-1_per_GPa": 2.0, "kinetic_energy_and_motion": "Mo 78%, Zr 22%"}, {"frequency_cm-1": 240, "symmetry": "A1g", "allowed_in": "Raman", "gruneisen_parameter": 1.39, "slope_cm-1_per_GPa": 2.0, "kinetic_energy_and_motion": "Mo 98%"}, {"frequency_cm-1": 243, "symmetry": "B1g", "allowed_in": "neither Raman nor infrared", "gruneisen_parameter": 1.44, "slope_cm-1_per_GPa": 2.1, "kinetic_energy_and_motion": "Zr 93%"}, {"frequency_cm-1": 263, "symmetry": "E1g", "allowed_in": "Raman", "gruneisen_parameter": 1.48, "slope_cm-1_per_GPa": 2.4, "kinetic_energy_and_motion": "Zr 100%"}, {"frequency_cm-1": 267, "symmetry": "B2u", "allowed_in": "neither Raman nor infrared", "gruneisen_parameter": 1.51, "slope_cm-1_per_GPa": 2.5, "kinetic_energy_and_motion": "Mo 98%"}, {"frequency_cm-1": 352, "symmetry": "E2u", "allowed_in": "neither Raman nor infrared", "gruneisen_parameter": 2.81, "slope_cm-1_per_GPa": 6.0, "kinetic_energy_and_motion": "O 94%; stretches Zr–O"}, {"frequency_cm-1": 362, "symmetry": "A2u", "allowed_in": "infrared", "gruneisen_parameter": 2.57, "slope_cm-1_per_GPa": 5.7, "kinetic_energy_and_motion": "O 98%; stretches Zr–O"}, {"frequency_cm-1": 368, "symmetry": "E1u", "allowed_in": "infrared", "gruneisen_parameter": 2.49, "slope_cm-1_per_GPa": 5.6, "kinetic_energy_and_motion": "O 96%; stretches Zr–O"}, {"frequency_cm-1": 373, "symmetry": "B2u", "allowed_in": "neither Raman nor infrared", "gruneisen_parameter": 2.3, "slope_cm-1_per_GPa": 5.2, "kinetic_energy_and_motion": "O 99%; stretches Zr–O"}, {"frequency_cm-1": 385, "symmetry": "E2u", "allowed_in": "neither Raman nor infrared", "gruneisen_parameter": 2.4, "slope_cm-1_per_GPa": 5.6, "kinetic_energy_and_motion": "O 97%; stretches Zr–O"}, {"frequency_cm-1": 390, "symmetry": "E1u", "allowed_in": "infrared", "gruneisen_parameter": 2.27, "slope_cm-1_per_GPa": 5.4, "kinetic_energy_and_motion": "O 96%; stretches Zr–O"}, {"frequency_cm-1": 391, "symmetry": "B1u", "allowed_in": "neither Raman nor infrared", "gruneisen_parameter": 2.33, "slope_cm-1_per_GPa": 5.5, "kinetic_energy_and_motion": "O 96%; stretches Zr–O"}, {"frequency_cm-1": 395, "symmetry": "A1u", "allowed_in": "neither Raman nor infrared", "gruneisen_parameter": 2.36, "slope_cm-1_per_GPa": 5.7, "kinetic_energy_and_motion": "O 97%; stretches Zr–O"}, {"frequency_cm-1": 440, "symmetry": "E2u", "allowed_in": "neither Raman nor infrared", "gruneisen_parameter": 2.07, "slope_cm-1_per_GPa": 5.5, "kinetic_energy_and_motion": "O 91%; stretches Zr–O"}, {"frequency_cm-1": 443, "symmetry": "A2u", "allowed_in": "infrared", "gruneisen_parameter": 1.92, "slope_cm-1_per_GPa": 5.2, "kinetic_energy_and_motion": "O 92%; stretches Zr–O"}, {"frequency_cm-1": 466, "symmetry": "E1u", "allowed_in": "infrared", "gruneisen_parameter": 1.73, "slope_cm-1_per_GPa": 4.9, "kinetic_energy_and_motion": "O 99%; stretches Zr–O"}, {"frequency_cm-1": 471, "symmetry": "B2u", "allowed_in": "neither Raman nor infrared", "gruneisen_parameter": 1.64, "slope_cm-1_per_GPa": 4.7, "kinetic_energy_and_motion": "O 99%; stretches Zr–O"}], "bulk_modulus_GPa": 164, "percent_change_of_axes_for_1_percent_of_volume": {"a": 0.37, "c": 0.26}}, "structure": {"cell": {"a": 8.654, "c": 8.493}, "sites": [["Zr", "6h", 0.4539, 0.9078, 0.25], ["Zr", "12k", 0.2052, 0.4104, 0.562], ["Mo", "2a", 0, 0, 0], ["Mo", "6h", 0.1077, 0.2154, 0.25], ["O", "6g", 0.5, 0, 0]], "relaxed_in": "r²SCAN", "starting_structure": "a calculated one from the Materials Cloud three-dimensional crystals database, as copied in the data set Massive Atomic Diversity"}, "ground_state": {"method": "r²SCAN", "program": "dft", "energy_above_hull_meV_per_atom": 0, "magnetic_order": "none"}, "notes_on_the_results": {"notes": ["If it's really a metal, free electrons largely hide the infrared lines.", "A separate calculation of its harmonic spectrum, by frozen waves, found no imaginary mode at its own wavevectors."]}, "run_times": {"this_property": ["r²SCAN relaxation in a fixed cell, 5 runs (32 atoms, 6×6×6 k-mesh): from 29 s to 45 s (both of those: 3 steps) on 16 vCPUs (AMD EPYC), summing to 3.2 min.", "r²SCAN DFPT Γ-point phonons with their ground state, 2 runs (32 atoms, 6×6×6 k-mesh): 2.7 to 3.1 h each on 16 vCPUs (AMD EPYC).", "r²SCAN DFPT Γ-point phonons with their ground state (32 atoms, 6×6×6 k-mesh): 74 min on 32 vCPUs (AMD EPYC).", "Together these used 133 vCPU-hours."]}}